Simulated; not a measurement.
{"formula": "Sr5As3H", "space_group": "P6_3/mcm", "property": "dielectric response", "method": {"name": "r²SCAN perturbation theory for the field, and r²SCAN+rVV10 finite displacements for the vibrations, at 0 K", "program": "dft", "known_error": "In our tests against measurements, in r²SCAN, electronic permittivities of main-group and closed-shell compounds were typically 4% too high (65 crystals), and static ones from 20 to 40 were 16% off (20, mostly measured at room temperature)."}, "notes": ["In our tests on crystals that have gaps under 1.5 eV and no Pb or Bi, the electronic permittivity was up to 40% off.", "The indices and the reflectance, at normal incidence, hold well below the gap and above the vibrations, and the polarisability is by Clausius and Mossotti's relation. A single permittivity is a mean over directions, and the single index and the reflectance follow from the mean electronic permittivity. The principal indices are listed lowest first, and the birefringence is their spread.", "Tensors have x along a and y in the plane of a and b, and a Born tensor is that of the atom at its site's listed position, with a row for each direction of the field. An element's sites are numbered in the structure's order.", "The listed frequencies are harmonic, at Γ and transverse, with each degenerate set given once. Stability away from Γ wasn't calculated."], "caution": "Some of these results are doubtful; see the notes after them.", "structure": {"cell": {"a": 8.932, "c": 7.053}, "sites": [["Sr", "4d", "1/3", "2/3", 0], ["Sr", "6g", 0.249, 0, 0.25], ["As", "6g", 0.6083, 0, 0.25], ["H", "2b", 0, 0, 0]], "relaxed_in": "r²SCAN+rVV10", "starting_structure": "a measured one from the Crystallography Open Database"}, "values": {"static_permittivity": 26.5, "electronic_permittivity": 7.79, "ionic_permittivity": 18.7, "refractive_index": 2.79, "principal_refractive_indices": [2.758, 2.758, 2.856], "birefringence": 0.098, "reflectance_below_the_gap": 0.223, "electronic_polarisability_Å3_per_formula_unit": 40.3, "static_permittivity_tensor": [[15.8, 0, 0], [0, 15.8, 0], [0, 0, 47.8]], "electronic_permittivity_tensor": [[7.61, 0, 0], [0, 7.61, 0], [0, 0, 8.16]], "born_charges_e": [{"site": "Sr1", "mean": 2.23, "tensor": [[2.32, 0, 0], [0, 2.32, 0], [0, 0, 2.06]]}, {"site": "Sr2", "mean": 2.15, "tensor": [[1.98, 0, 0], [0, 2.51, 0], [0, 0, 1.96]]}, {"site": "As", "mean": -3.2, "tensor": [[-3.0, 0, 0], [0, -3.68, 0], [0, 0, -2.92]]}, {"site": "H", "mean": -1.32, "tensor": [[-1.34, 0, 0], [0, -1.34, 0], [0, 0, -1.27]]}], "infrared_active_frequencies_cm-1": [38, 111, 113, 130, 149, 175, 418, 625], "permittivity_that_each_adds": [10.9, 0.3, 1.71, 2.52, 0.39, 1.68, 0.62, 0.6], "other_optical_frequencies_cm-1": [12, 59, 76, 88, 92, 92, 94, 94, 100, 101, 105, 122, 132, 133, 140, 144, 145, 147, 148, 160, 172, 178, 179, 187, 604, 636], "highest_polar_longitudinal_frequency_cm-1": 663}, "ground_state": {"method": "r²SCAN+rVV10", "program": "dft", "energy_above_hull_meV_per_atom": 0, "magnetic_order": "none"}, "notes_on_the_results": {"notes": ["The least direct gap is only 1.09 eV in r²SCAN+rVV10, whose gaps are usually too narrow, so the electronic permittivity and the figures that grow with it may be too large. In our tests r²SCAN's ε∞ was 7% above measurement in GaAs, but 29% in Cu₂O, whose band edge has d states.", "Of the 18.7 that the ions add to the mean permittivity, 10.9 comes from the vibration at 38 cm⁻¹ (kinetic energy 68% Sr and 32% As), 2.52 from that at 130 cm⁻¹ (73% Sr and 27% As) and 1.71 from that at 113 cm⁻¹ (66% Sr and 34% As). The polar vibrations' mean frequency, weighted by what each adds and taken over inverse squares, is 49 cm⁻¹.", "The lowest optical vibration's kinetic energy is 93% Sr, and the highest one's 99% H.", "The lowest frequency is too near zero to tell whether the crystal would distort, since for such a vibration a real one under 20 cm⁻¹ can't be told from an imaginary one.", "The structure's symmetry forbids piezoelectricity.", "The remaining notes are on the crystal's structure and ground state.", "At its size, the gap in r²SCAN+rVV10 is typically 20 to 40% too narrow, by our tests, and can be under half the real one."]}, "run_times": {"this_property": ["r²SCAN+rVV10 finite-difference Γ-point phonons with their ground state, 2 runs (18 atoms): 99 s (80 k-points) and 6.6 min (252 k-points) on 16 vCPUs (AMD EPYC).", "r²SCAN DFPT permittivity and Born charges with their ground state (18 atoms, 80 k-points, further k-points of its own for the field's response): 72 s on 16 vCPUs (AMD EPYC).", "Together these used 2.5 vCPU-hours."]}}